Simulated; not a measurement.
{"formula": "Cd4SeS3", "space_group": "R3m", "property": "point defect", "of": {"defect": "Se on Cd's site", "site": ["Cd", "3a", 0, 0, 0.4964]}, "method": {"name": "r²SCAN+rVV10 supercell at one k-point, searched from several starting structures in PBEsol, corrected for its size, and set against HSE06's band edges", "program": "VASP 6.6.1, with our DFT code for the band edges and the permittivity, and pydefect 0.10.1 for the correction", "known_error": "This sort of defect wasn't checked systematically, but donors' levels deeper than 0.1 eV were 0.4 eV from measured ones on average, and anion vacancies' 0.6 eV; formation energies were 0.5 eV off for Schottky and Frenkel pairs, nearly all in halides, and a like calculation of neutral oxygen vacancies was 0.8 eV off."}, "notes": ["Charges from +4 to −2 were calculated, in a supercell of 56 atoms whose images lie 11.1 Å apart. There, at one mean-value k-point, away from Γ, VASP relaxed 27 defect structures with PBEsol, and then, with r²SCAN+rVV10, the best at each charge that the defect held. A relaxation stops, often at its first step in the second functional, once it is predicted to gain under 4 meV more in the first or 8 meV in the second, and that gain is counted. One that runs out of steps may have up to 50 meV left. The size correction (after Kumagai and Oba) uses a static permittivity of 9.2. Of three sites it is on the one that is lowest at a charge of +4, by 0.38 and 0.43 eV in PBEsol. Its other charges were started only there, and on another site its levels may differ. Of the four sites that Cd has, only three were calculated.", "The remaining notes are on the crystal's structure and ground state.", "The gap in r²SCAN+rVV10 is typically 20 to 30% too narrow, by our tests."], "caution": "Some of these results are doubtful; see the notes after them.", "structure": {"cell": {"a": 4.179, "c": 40.993}, "sites": [["Cd", "3a", 0, 0, 0], ["Cd", "3a", 0, 0, 0.2447], ["Cd", "3a", 0, 0, 0.4964], ["Cd", "3a", 0, 0, 0.7481], ["Se", "3a", 0, 0, 0.3091], ["S", "3a", 0, 0, 0.0617], ["S", "3a", 0, 0, 0.5582], ["S", "3a", 0, 0, 0.8099]], "relaxed_in": "r²SCAN+rVV10", "starting_structure": "a calculated one from the Alexandria database"}, "values": {"host_band_gap_eV": 1.71, "stable_charges": [1, 0, -1], "further_charges_may_be_stable": true, "transition_levels": [{"charges": "+1/0", "above_valence_band_eV": 0.37, "below_conduction_band_eV": 1.34}, {"charges": "0/-1", "above_valence_band_eV": 1.55, "below_conduction_band_eV": 0.16}], "formation_energy_with_fermi_level_at_valence_band_top_eV": {"+2": 1.46, "+1": 1.44, "0": 1.81, "-1": 3.37, "-2": 5.15}, "formation_energy_with_fermi_level_in_mid_gap_eV": 1.81, "growth_for_these_energies": {"favours_the_defect": "most", "chemical_potentials_from_elements_at_0_K_eV": {"Se": 0.0, "Cd": -1.45}, "in_equilibrium_with": ["the phases into which the crystal would decompose, in its place", "elemental Se", "solid CdS from the Materials Project"]}, "opposite_growth": {"chemical_potentials_from_elements_at_0_K_eV": {"Se": -1.45, "Cd": 0.0}, "in_equilibrium_with": ["the phases into which the crystal would decompose, in its place", "elemental Cd", "solid CdS from the Materials Project"], "adds_to_formation_energy_eV": 2.9}, "unpaired_electrons": {"+1": 1, "0": 0, "-1": 1}, "capture_of_a_carrier": {"charge_before": 1, "captures": "electron", "zero_phonon_line_eV": 1.34, "relaxation_energy_eV": 0.58, "mean_phonon_energy_meV": 23, "huang_rhys_factor": 24.8, "classical_barrier_to_nonradiative_capture_eV": 0.24, "emission_peak_if_radiative_eV": 0.75, "emission_width_at_300_K_eV": 0.42}}, "ground_state": {"method": "r²SCAN+rVV10", "program": "our DFT code", "energy_above_hull_meV_per_atom": 7, "magnetic_order": "none"}, "notes_on_the_results": {"notes": ["Aligned by the mean electrostatic potential, HSE06's valence-band top lies 0.31 eV below r²SCAN+rVV10's, and its conduction-band bottom 0.26 eV above r²SCAN+rVV10's, whose gap is 1.15 eV with the supercell's settings. Unless it is said below, a deep level stays put while those edges move, so its depth changes by that edge's shift.", "At a charge of +1, with one unpaired electron and 73% of the atoms' spin on one Se and one S, it has 3 S at 2.34 to 2.49 Å, where Cd had 4 S at 2.54 Å (of which 1 S is now 3.04 Å away), and lies 0.5 Å off the site. At a charge of 0, it has 3 S at 2.41 to 2.49 Å, where Cd had 4 S at 2.54 Å (of which 1 S is now 3.38 Å away), and lies 0.9 Å off the site. At a charge of −1, with one unpaired electron and 63% of the atoms' spin on one Se, it has 2 S at 2.38 to 2.60 Å, where Cd had 4 S at 2.54 Å (of which 2 S are now 3.02 to 3.39 Å away), and lies 1.2 Å off the site.", "At a charge of +2 it or the atoms near it can rearrange, but the best such structure that was found misses being stable by 0.02 eV where it comes nearest: it has 4 S at 2.31 to 2.53 Å, where Cd had 4 S at 2.54 Å.", "These energies put the crystal 7 meV per atom above its competing phases of other formulas, which is within the functional's error, so it is taken as level with them, which narrows the chemical potentials' range or fixes them.", "At a charge of +1 the defect can capture an electron from the conduction-band bottom, which frees 1.34 eV. The atoms then move, by 4.0 amu^½ Å in mass-weighted distance, and give 0.58 eV to phonons, so the emission peaks at 0.75 eV. Of that relaxation, 0.11 eV is the correction for the cell's size, mostly for the ions' polarisation beyond it. The motion and its forces are only those within the cell. By the forces that set off that motion, the phonons' mean energy is 23 meV, and so the Huang–Rhys factor is 25. That makes the band 0.28 eV wide at half its height in the cold, and 0.42 eV at 300 K. The two states' parabolas cross 0.24 eV up, which is the classical barrier to capture without light. Any error in HSE06's gap passes into these energies. Stiff modes rule the phonons' mean energy, so the Huang–Rhys factor is a lower bound. In our tests in GaN, this method's emission peaks were 0.15 to 0.9 eV too low.", "A separate search, for the crystal's doping limits, found this defect lower, with a formation energy at the valence-band top of 0.78 eV at a charge of +2 and 1.02 eV at +1, though perhaps on another site. So a stable charge or a level may be missing or wrong here.", "At a charge of −2, where it isn't stable, the last carriers may be the band's own, which only so small a cell holds near the defect. The level (0/−1) lies inside r²SCAN's own conduction band, and would leave the gap if it moved with that edge to HSE06's. Places off the site weren't searched at a charge of +4, and so small an ion may lie lower at one. Only the nearest neighbours are listed, so longer bonds may be left out.", "The remaining notes are on the crystal's structure and ground state.", "Another structure of this formula, one from Alexandria in space group Pmn2_1, lies 5 meV per atom below the crystal."]}, "run_times": {"this_property": ["Our DFT code, r²SCAN single point, 2 runs (8 atoms): 6 s (64 k-points) and 13 s (196 k-points) on 4 vCPUs (AMD EPYC).", "Our DFT code, r²SCAN single point with band energies, 3 runs (8 atoms): from 8 s (64 k-points, bands at 7 k-points) to 15 s (64 k-points, bands at 41 k-points) on 4 vCPUs (AMD EPYC), summing to 33 s.", "Our DFT code, HSE06 single point (8 atoms, 100 k-points): 40 s on 16 vCPUs (AMD EPYC).", "Our DFT code, r²SCAN DFPT Γ-point phonons, permittivity and Born charges with their ground state (8 atoms, 128 k-points, 432-point k-mesh for the density and further k-points of its own for the field's response): 83 s on 16 vCPUs (AMD EPYC).", "pydefect, finite-size charge corrections, 26 runs: 2 to 3 s each on 4 vCPUs (AMD EPYC), summing to 55 s.", "Its runs, timed or not, include those on the perfect crystal, and any on an element, but not those behind its hull of competing phases."]}}